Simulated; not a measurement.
{"formula": "La3NiInS7", "space_group": "P6_3", "property": "surface energy and band edges", "of": {"face": "(1 0 -1 1)", "terminations": ["half a plane of S, with La at 0.51 Å beneath it as cut", "half a plane of S, with S at 0.17 Å beneath it as cut"]}, "method": {"name": "r²SCAN on a slab", "program": "dft"}, "notes": ["The cut leaves half of one plane on each side, and a face that ends in a whole plane can have very different values.", "The cut breaks 9.1 La–S (2.87 to 3.13 Å), 2.7 Ni–S (2.56 Å) and 0.9 In–S (2.41 Å) bonds per nm², for the two new faces together.", "The slab's two sides differ, so its energy and stress are their means, and any pair of numbers is in the order of the terminations.", "The slab is bare and stoichiometric. A learned potential (PET-OMat) chose its cut.", "The remaining notes are on the crystal's structure and ground state.", "r²SCAN can choose the wrong magnetic order, or give one to a crystal that really has none."], "caution": "Some of these results are doubtful; see the notes after them.", "structure": {"cell": {"a": 10.111, "c": 6.391}, "sites": [["La", "6c", 0.1541, 0.3734, 0], ["Ni", "2a", 0, 0, 0.3247], ["In", "2b", "1/3", "2/3", 0.4296], ["S", "2b", "1/3", "2/3", 0.806], ["S", "6c", 0.0809, 0.5642, 0.2648], ["S", "6c", 0.0939, 0.2203, 0.5874]], "relaxed_in": "r²SCAN", "starting_structure": "a measured one from the Crystallography Open Database", "slab": {"atoms": 72, "thickness_A": 15.5, "surface_cell": {"a": 10.11, "b": 11.96, "gamma": 65.0}}}, "values": {"mean_surface_energy_J_per_m2": null, "ionisation_energy_eV": null, "electron_affinity_eV": null}, "ground_state": {"method": "r²SCAN", "program": "dft", "energy_above_hull_meV_per_atom": 8, "magnetic_order": "antiferromagnetic"}, "notes_on_the_results": {"notes": ["Those differ slightly, which adds to the error of any difference between the runs, and can by itself fail a check.", "As cut, the slab has an electric field inside, from a polar cut or from charge that passes between its sides, and it wasn't relaxed. Another termination of this face needn't have one. Such a field tilts a slab's levels, and makes its energy depend on its thickness. So its figures are unreliable, and none is given as a value.", "The remaining notes are on the crystal's structure and ground state.", "Without a U, the gap in r²SCAN of a compound with moments on an open d shell can be several times too narrow."], "on_the_method": {"known_error": "None applies, since it gives no value."}}, "run_times": {"this_property": ["The learned potential PET-OMat, first guess at the structure, which DFT may not use (24 atoms): 8 s on 4 vCPUs (AMD EPYC).", "The learned potential PET-OMat, screening and relaxations of candidate slabs, 4 runs (at most 96 atoms): from 90 s (1 face) to 8.1 min (13 faces) on 16 vCPUs (AMD EPYC), summing to 16 min.", "r²SCAN relaxation in a fixed cell, 5 runs (spin-polarised, cell with vacuum): from 83 s (48 atoms, 6 k-points, 5 steps) to 2.9 min (72 atoms, 16 k-points, 5 steps) on 16 vCPUs (AMD EPYC), summing to 11 min.", "r²SCAN single point, 19 runs (spin-polarised): from 25 s (24 atoms, 28 k-points) to 16 min (72 atoms, 30 k-points, cell with vacuum) on 16 vCPUs (AMD EPYC), summing to 64 min.", "r²SCAN single point, 3 runs (24 atoms, spin-polarised): from 31 s (16 k-points) to 72 s (24 k-points) on 4 vCPUs (AMD EPYC), summing to 2.7 min.", "r²SCAN single point with band energies, 3 runs (72 atoms, spin-polarised, cell with vacuum): from 3.4 min (8 k-points, bands at 17 k-points) to 4.0 min (36 k-points, bands at 6 k-points) on 16 vCPUs (AMD EPYC), summing to 11 min.", "r²SCAN single point with band energies (24 atoms, 16 k-points, bands at 1 k-point, spin-polarised): 41 s on 4 vCPUs (AMD EPYC).", "HSE06 single point with band energies (24 atoms, 16 k-points, bands at 2 k-points, spin-polarised): 2.3 min on 16 vCPUs (AMD EPYC).", "HSE06 single point, 3 runs (48 atoms, 4 k-points, spin-polarised, cell with vacuum): 3.0 to 12 min each on 16 vCPUs (AMD EPYC), summing to 19 min.", "r²SCAN single point, 2 runs (72 atoms, spin-polarised, cell with vacuum): 3.9 min (4 k-points) and 23 min (36 k-points) on 16 vCPUs (AMD EPYC).", "r²SCAN relaxation in a fixed cell, 2 runs (spin-polarised, cell with vacuum, 7 steps): 7.6 min (48 atoms, 4 k-points) and 37 min (72 atoms, 9 k-points) on 16 vCPUs.", "Together these used 52 vCPU-hours.", "These runs were for 7 cuts of its faces together."]}}